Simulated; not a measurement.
{"formula": "Sc3FeAu2", "space_group": "P4/mmm", "property": "Bader charges", "method": {"name": "r²SCAN, with Bader's analysis of the density", "program": "our DFT code", "known_error": "In our tests on over 100 crystals, our DFT code's and VASP's mean charges of an element differed by 0.01 e in the median, and by about 0.3 e at most, in perchlorates, where our DFT code's match a calculation with all the electrons."}, "notes": ["Sites are numbered by element in the order of the structure's list, and are given only where an element's atoms differ by 0.05 e or more.", "A Bader charge is not an oxidation state: in a salt it's usually smaller, and in an alloy it also counts how the atoms share the space.", "Our own script averages the atoms' charges, and gives any maximum of the density on a bond between two like atoms of a non-metal or metalloid to those atoms.", "Electrons between the atoms, as in an electride, count as an atom's unless the density has a maximum there.", "The values leave out spin–orbit coupling.", "The remaining notes are on the crystal's structure and ground state.", "r²SCAN puts the magnetic metals Cr, Fe and Co too low in energy beside many of their compounds, so one that has been made can seem unstable, most of all where that element is among its competing phases.", "r²SCAN can give a metal moments that are too large, or that the real one lacks, and can choose the wrong order."], "structure": {"cell": {"a": 3.306, "c": 10.109}, "sites": [["Sc", "1a", 0, 0, 0], ["Sc", "2g", 0, 0, 0.3469], ["Fe", "1d", 0.5, 0.5, 0.5], ["Au", "2h", 0.5, 0.5, 0.1711]], "relaxed_in": "r²SCAN", "starting_structure": "a calculated one from the Alexandria database"}, "values": {"mean_charges_e": {"Sc": 1.54, "Fe": -1.39, "Au": -1.61}, "charges_of_unlike_sites_e": {"Sc1": 1.66, "Sc2": 1.48}, "mean_basin_volumes_Å3": {"Sc": 11.2, "Fe": 22.5, "Au": 27.2}}, "ground_state": {"method": "r²SCAN", "program": "our DFT code", "energy_above_hull_meV_per_atom": 93, "magnetic_order": "antiferromagnetic"}, "run_times": {"this_property": ["Our DFT code, r²SCAN single point with Bader charges (12 atoms, 484 k-points, spin-polarised): 28 s on 16 vCPUs (AMD EPYC)."]}}